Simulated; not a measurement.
{"what": "the O 1s and Si 2p XPS lines at a defect", "defect": "interstitial H", "place": "3.5 Å into the amorphous SiO₂ from interface 1, the Si face, (0001), of 4H-SiC under nitrided SiO₂", "stack": "nitrided SiO₂ on the polar faces of 4H-SiC", "series": ["XPS lines: interstitial H in a stack of nitrided SiO₂ on the polar faces of 4H-SiC, by its depth at interface 1, the Si face, (0001), of 4H-SiC under nitrided SiO₂"], "model": "The clean cell has 283 atoms and is 11.1 × 11.1 Å in the plane. It repeats 15 Å of 4H-SiC and 12 Å of amorphous SiO₂, with no vacuum. In the plane the 4H-SiC has r²SCAN's lattice constant (a = 3.078 Å). The film is one small, fully bonded network of about 2.3 g/cm³, which stands in for the glass. It has five N atoms near interface 1, but its band edges and permittivity are taken as the pure oxide's. Interface 1 has six Si–O and five Si–N bonds to the film, with one C adatom on three Si. Interface 2 has three C–Si and three C–O bonds to the film, with eight threefold N atoms in place of C. The cell is one of 48 networks that were annealed by switching bonds under a model of springs, with three H atoms on chosen sorts of site. The learned potential PET-MAD relaxed the lowest, and r²SCAN chose among eight for a low energy, a clean gap, a small field in the channel and a usual density. The cell was aged until 47 anneals and pushes with PET-MAD proposed nothing that r²SCAN put 0.01 eV lower. r²SCAN then relaxed its atoms and its period. A real interface has many local structures, and this is only one.", "method": "XPS binding energies by ΔSCF in VASP 6.6.1, with plane waves to 420 eV and PAW potentials, in the screened hybrid HSE06, the meta-GGA r²SCAN and the GGA PBEsol, each self-consistent. A binding energy is the total energy with one core electron taken from one atom, less the ground state's, with the atoms held. The valence electrons relax about the hole. The hole is spherical and has no spin, and the other core electrons are frozen, so there are no multiplets, spin–orbit splittings, satellites or widths. The structures were relaxed beforehand in our DFT code's HSE06. The runs have the one k-point (¼, ¼, ¼). The electron leaves the cell, and the hole's periodic images are removed by this study's own solution of Komsa and Pasquarello's model, with the layers' calculated optical permittivities. That leaves a lone hole at its nearest interface, with the thick layer on each side going on for ever, and with any layer of under 8.5 Å between them as it is. No layer has free carriers. The defect has the lowest form that a search found near its site, from starts that were built by rule or proposed by learned potentials. It's named as it was built, and its bonds show what it became. Only a few of the added and near atoms have a hole. Most near ones were picked for a bond to an added atom or for the largest change of their potential in our DFT code, so they aren't typical. Each charge has the spin that a search for lower electronic states found in our DFT code, and keeps it with the hole. Of the charges that stayed at the defect, those given are up to three that HSE06 has lowest as the Fermi level crosses the gap of 4H-SiC, with the one at its top, and the neutral one of a bare O vacancy. None under −4 was tried, and those over +4 only for some impurities and added protons. The defect's own images are removed by that model too, with static permittivities, and its cell is lined up with the clean stack at the far atoms. The PAW files are C, H, N, O and Si_GW. VASP's warning from BRMIX comes once, as a charged cell's run starts from neutral atoms' densities, and is harmless there. Where mixing didn't settle, a run went on by direct minimisation, and any error from FEXCP is that first try's.", "known_errors": "Against measurements, this study's HSE06 values (r²SCAN's at metals) were off on average by 0.32 eV (28.4%) in 55 shifts of atoms at interfaces or defects (with the right sign in 50 of the 51 of 0.3 eV or more), 0.33 eV (12.1%) in 16 shifts between layers (with the right sign in 16 of the 16 of 0.3 eV or more) and 0.42 eV (42% of a typical shift of 1 eV) in 38 lines counted from another element's or from a metal's Fermi level. Our marks are 25% with nine right signs in ten for each of the first two groups, and 0.5 eV for the third. By those, the first misses. Without GeO₂'s values, whose miss led us to change Ge's PAW file, the first group was 0.29 eV (26.6%) off, and the first misses. 49 more measured values have no calculated one. A measured peak's assignment to a bonding is itself often inferred, and some were measured on another shell, as Ga's and Ge's 3d. Of the shifts in the first two groups, O's 12 were 0.50 eV (32.1%) off; Si's 36 were 0.20 eV (10.8%) off. As a test of the frozen core, HSE06's shifts between gas molecules were set against all-electron ΔSCF in PySCF: O 1s was, on average over 15 shifts, 0.02 eV (1%) off; Si 2p was, on average over 5 shifts, 0.26 eV (12%) too large. In r²SCAN, a cell of twice the area moved six shifts in three clean stacks by up to 0.04 eV (4% of a shift of 1 eV), and a 4 × 4 mesh of k-points by up to 0.01. A shift between two layers includes this model's interface dipole. Its error can only be judged from the band offsets, which have the functional's own error too. Over this study's defects the size checks average 0.02, 0.03 and 0.07 eV at charges 0, ±1 and ±2 (about 9, 3 and 6% of the initial-state changes), though far-reaching forms have none. At ±3 and ±4, where few have one, the correction for the defect's images averages 0.4 eV (25%). No higher charge has one, so those are the least sure. ", "conventions": "A shift is positive where the binding energy is higher, and counts from a layer's mean line in the clean stack: O 1s from that of the amorphous SiO₂ and Si 2p from that of the 4H-SiC. A mean line is that of the layer's regular inner atoms, with their mean initial state and the mean screening of up to three of them. A shift's initial-state part is that of the core's Kohn–Sham level in the ground state, and its final-state part is the rest, which comes from how the hole is screened. Each binding energy is calculated as a difference from the same line in a gas, and put on an absolute scale by the measured O 1s at 539.9 eV in H₂O (as given in Huang, J. Chem. Theory Comput., 20, 7990, 2024) and Si 2p at 107.3 eV in SiH₄ (as given in Ozaki, arXiv:1607.05544, 2016). A shift uses no measured value. The valence edge of 4H-SiC is its bulk's, at the layer's middle in the clean stack, in each functional's own bands, and a crystal's includes spin–orbit coupling. Its distance from this cell's last filled level is our DFT code's, with r²SCAN's for PBEsol. A measurement from the Fermi level is higher by that level's height over the edge. An IAO charge is an atom's charge in our DFT code's intrinsic atomic orbitals, in HSE06, without the hole. Atoms keep their numbers in the clean stack. A depth counts from the plane that divides two layers, which an interface's own atoms can lie on either side of. Interface 1 is the Si face, (0001), of 4H-SiC under nitrided SiO₂. Interface 2 is the C face, (000-1), of 4H-SiC under nitrided SiO₂. Added atoms follow the last. A change is an atom's binding energy with the defect, less its own in the clean stack. Places in Å count from the defect's centre, with z across the layers. A size check is what a cell of twice the area, relaxed again, would add to a line's initial-state part, going by the potential at that atom in our DFT code's HSE06. The values don't include it.", "mean_lines_of_the_clean_stack": [{"line": "Si 2p", "layer": "4H-SiC", "inner_atoms": 60, "of_which_a_hole_counts_in_the_mean": 1, "shift_eV": "the zero", "Si 2p binding energy from the valence edge of 4H-SiC, eV": {"HSE06": 99.23, "r²SCAN": 99.57, "PBEsol": 99.78}, "standard_deviation_of_their_initial_state_shifts_in_PBEsol_eV": 0.13, "slope_of_the_layer's_initial_state_shifts_along_z_in_PBEsol_eV_per_nm": -0.12, "part of the line that is screening by the other layers, in the continuum model, eV": 0.04}, {"line": "Si 2p", "layer": "amorphous SiO₂", "inner_atoms": 17, "of_which_a_hole_counts_in_the_mean": 3, "shift_eV": {"HSE06": 2.66, "r²SCAN": 2.72, "PBEsol": 2.51}, "Si 2p binding energy from the valence edge of 4H-SiC, eV": {"HSE06": 101.89, "r²SCAN": 102.29, "PBEsol": 102.29}, "standard_deviation_of_their_initial_state_shifts_in_PBEsol_eV": 0.18, "slope_of_the_layer's_initial_state_shifts_along_z_in_PBEsol_eV_per_nm": -0.11, "part of the line that is screening by the other layers, in the continuum model, eV": -0.16}, {"line": "O 1s", "layer": "amorphous SiO₂", "inner_atoms": 40, "of_which_a_hole_counts_in_the_mean": 3, "shift_eV": "the zero", "O 1s binding energy from the valence edge of 4H-SiC, eV": {"HSE06": 530.86, "r²SCAN": 531.33, "PBEsol": 531.56}, "standard_deviation_of_their_initial_state_shifts_in_PBEsol_eV": 0.13, "slope_of_the_layer's_initial_state_shifts_along_z_in_PBEsol_eV_per_nm": -0.11, "part of the line that is screening by the other layers, in the continuum model, eV": -0.16}], "the_same_atoms_in_the_clean_stack": [{"atom": "O268", "place": "0.9 Å into the amorphous SiO₂ from interface 1", "bonds_angstrom": {"Si199": 1.633, "Si175": 1.647}, "bond_angles_degrees": [118], "iao_charge": -0.9, "O 1s shift, eV": {"HSE06": -0.91, "r²SCAN": -0.9, "PBEsol": -0.92}, "parts_of_PBEsol's_shift_eV": {"initial_state": -0.2, "final_state": -0.72}}, {"atom": "Si210", "place": "1.7 Å into the amorphous SiO₂ from interface 1", "bonds_angstrom": {"O226": 1.59, "O232": 1.617, "O282": 1.648, "N186": 1.721}, "iao_charge": 1.73, "Si 2p shift, eV": {"HSE06": 1.91, "r²SCAN": 1.97, "PBEsol": 1.77}, "parts_of_PBEsol's_shift_eV": {"initial_state": 0.71, "final_state": 1.06}}, {"atom": "O226", "place": "3.1 Å into the amorphous SiO₂ from interface 1", "bonds_angstrom": {"Si210": 1.59, "Si193": 1.608}, "bond_angles_degrees": [137], "iao_charge": -0.92, "O 1s shift, eV": {"HSE06": -0.27, "r²SCAN": -0.26, "PBEsol": -0.27}, "parts_of_PBEsol's_shift_eV": {"initial_state": -0.13, "final_state": -0.14}}], "with_the_defect": [{"charge": "+1", "net_spin_moment_mu_B": 0, "Fermi levels at which our DFT code's HSE06 has it lowest of the charges that stayed at the defect, in eV over the valence edge of 4H-SiC where that layer comes nearest, in a gap of 3.13 eV": [0.0], "place": "1.4 Å into the amorphous SiO₂ from interface 1", "new_bonds_angstrom": {"O268–H284": 0.97}, "atoms_with_a_hole": [{"atom": "O268", "which": "bonded to the added H", "place": "0.9 Å into the amorphous SiO₂ from interface 1", "bonds_angstrom": {"H284": 0.973, "Si199": 1.773, "Si175": 1.799}, "bond_angles_degrees": [113, 114, 115], "iao_charge": -0.73, "O 1s shift, eV": {"HSE06": 2.79, "r²SCAN": 2.77, "PBEsol": 2.54}, "parts_of_PBEsol's_shift_eV": {"initial_state": 3.01, "final_state": -0.47}, "change_eV": {"HSE06": 3.7, "r²SCAN": 3.67, "PBEsol": 3.46}, "parts_of_PBEsol's_change_eV": {"initial_state": 3.21, "final_state": 0.25}, "size_check_eV": 0.02}, {"atom": "Si210", "which": "3.5 Å from the defect's centre", "place": "1.7 Å into the amorphous SiO₂ from interface 1", "bonds_angstrom": {"O226": 1.587, "O232": 1.633, "O282": 1.646, "N186": 1.719}, "iao_charge": 1.72, "Si 2p shift, eV": {"HSE06": 2.4, "r²SCAN": 2.45, "PBEsol": 2.22}, "parts_of_PBEsol's_shift_eV": {"initial_state": 1.19, "final_state": 1.03}, "change_eV": {"HSE06": 0.49, "r²SCAN": 0.48, "PBEsol": 0.45}, "parts_of_PBEsol's_change_eV": {"initial_state": 0.48, "final_state": -0.03}, "size_check_eV": 0.0}, {"atom": "O226", "which": "4.2 Å from the defect's centre", "place": "3.0 Å into the amorphous SiO₂ from interface 1", "bonds_angstrom": {"Si210": 1.587, "Si193": 1.609}, "bond_angles_degrees": [138], "iao_charge": -0.92, "O 1s shift, eV": {"HSE06": 0.14, "r²SCAN": 0.14, "PBEsol": 0.09}, "parts_of_PBEsol's_shift_eV": {"initial_state": 0.29, "final_state": -0.2}, "change_eV": {"HSE06": 0.41, "r²SCAN": 0.4, "PBEsol": 0.37}, "parts_of_PBEsol's_change_eV": {"initial_state": 0.42, "final_state": -0.05}, "size_check_eV": 0.02}], "near_atoms_angstrom": {"H284": [0.0, 0.0, 0.0], "O268": [0.41, -0.76, -0.45], "Si199": [-0.11, -2.34, 0.19], "Si175": [0.43, -0.62, -2.24], "O232": [0.02, 2.41, -0.51], "N187": [-2.54, 0.12, -0.29], "O266": [-0.1, -2.08, 1.73], "C160": [0.93, 1.07, -2.7], "N188": [-1.69, -2.58, -0.37], "Si176": [-0.32, 2.36, -2.14], "C157": [-1.3, -1.1, -2.74], "Si170": [-2.56, 0.15, -2.06], "O261": [-1.84, 2.19, 1.66], "Si220": [-2.94, -1.51, 0.25], "Si204": [-2.97, 1.52, 0.69], "O251": [1.0, -3.28, -0.48], "O282": [2.38, 2.46, 0.66], "Si210": [1.02, 3.34, 0.38], "O226": [0.23, 3.79, 1.68]}, "PBEsol's initial-state changes of the near atoms' lines, with no hole, eV": {"O268 1s": 3.21, "Si199 2p": 1.29, "Si175 2p": 1.12, "O232 1s": 0.7, "N187 1s": 0.74, "O266 1s": 0.96, "C160 1s": 0.62, "N188 1s": 0.83, "Si176 2p": 0.52, "C157 1s": 0.69, "Si170 2p": 0.54, "O261 1s": 0.52, "Si220 2p": 0.61, "Si204 2p": 0.49, "O251 1s": 0.94, "O282 1s": 0.44}}, {"charge": "−1", "net_spin_moment_mu_B": 0, "place": "3.1 Å into the amorphous SiO₂ from interface 1", "new_bonds_angstrom": {"Si210–H284": 1.51}, "atoms_with_a_hole": [{"atom": "O268", "which": "3.6 Å from the defect's centre", "place": "0.9 Å into the amorphous SiO₂ from interface 1", "bonds_angstrom": {"Si199": 1.631, "Si175": 1.643}, "bond_angles_degrees": [119], "iao_charge": -0.9, "O 1s shift, eV": {"HSE06": -1.33, "r²SCAN": -1.31, "PBEsol": -1.3}, "parts_of_PBEsol's_shift_eV": {"initial_state": -0.59, "final_state": -0.71}, "change_eV": {"HSE06": -0.42, "r²SCAN": -0.41, "PBEsol": -0.38}, "parts_of_PBEsol's_change_eV": {"initial_state": -0.4, "final_state": 0.02}, "size_check_eV": 0.01}, {"atom": "Si210", "which": "bonded to the added H", "place": "2.0 Å into the amorphous SiO₂ from interface 1", "bonds_angstrom": {"H284": 1.51, "O232": 1.662, "O226": 1.691, "O282": 1.762, "N186": 1.924}, "iao_charge": 1.45, "Si 2p shift, eV": {"HSE06": 0.41, "r²SCAN": 0.48, "PBEsol": 0.35}, "parts_of_PBEsol's_shift_eV": {"initial_state": -0.51, "final_state": 0.86}, "change_eV": {"HSE06": -1.5, "r²SCAN": -1.49, "PBEsol": -1.42}, "parts_of_PBEsol's_change_eV": {"initial_state": -1.21, "final_state": -0.21}, "size_check_eV": -0.05}, {"atom": "O226", "which": "2.3 Å from the defect's centre", "place": "2.8 Å into the amorphous SiO₂ from interface 1", "bonds_angstrom": {"Si193": 1.599, "Si210": 1.691}, "bond_angles_degrees": [115], "iao_charge": -0.94, "O 1s shift, eV": {"HSE06": -2.21, "r²SCAN": -2.17, "PBEsol": -2.1}, "parts_of_PBEsol's_shift_eV": {"initial_state": -1.65, "final_state": -0.45}, "change_eV": {"HSE06": -1.93, "r²SCAN": -1.91, "PBEsol": -1.83}, "parts_of_PBEsol's_change_eV": {"initial_state": -1.52, "final_state": -0.31}, "size_check_eV": -0.05}], "near_atoms_angstrom": {"H284": [0.0, 0.0, 0.0], "Si210": [0.16, 1.04, -1.08], "O282": [1.78, 0.37, -1.28], "O226": [-0.83, 2.11, -0.23], "O232": [-0.83, 0.35, -2.22], "Si193": [-1.94, 1.43, 0.7], "O247": [-1.28, 0.92, 2.09], "O261": [-2.68, 0.17, -0.01], "Si215": [0.04, 0.5, 2.9], "O246": [1.41, 1.16], "O240": [0.11, -1.14, 3.01], "Si211": [3.02, 1.17, -0.64], "N186": [0.78, 2.6, -2.02], "O278": [2.43, 2.57, -0.03], "O268": [-0.35, -2.89, -2.19], "O234": [3.54, 0.58, 0.83], "Si204": [-3.73, -0.55, -1.02]}, "PBEsol's initial-state changes of the near atoms' lines, with no hole, eV": {"Si210 2p": -1.21, "O282 1s": -1.36, "O226 1s": -1.52, "O232 1s": -1.2, "Si193 2p": -0.93, "O247 1s": -0.66, "O261 1s": -0.72, "Si215 2p": -0.49, "O246 1s": -0.53, "O240 1s": -0.43, "Si211 2p": -0.87, "N186 1s": -1.15, "O278 1s": -0.62, "O268 1s": -0.4, "O234 1s": -0.58, "Si204 2p": -0.43}}], "agreement_of_the_functionals_on_the_changes": {"margin": 0.1, "all methods": {"on_each_atom's_sign": {"agree": 6, "disagree": 0}, "on_each_pair's_order": {"agree": 14, "disagree": 0, "too_close_to_tell": 1}}, "r²SCAN against HSE06": {"on_each_atom's_sign": {"agree": 6, "disagree": 0}, "on_each_pair's_order": {"agree": 14, "disagree": 0, "too_close_to_tell": 1}, "mean_difference": -0.00167, "mean_absolute_difference_as_percent_of_the_mean_size": 1.1, "mean_absolute_difference_in_changes_between_atoms_as_percent_of_their_mean_size": 0.9}, "PBEsol against HSE06": {"on_each_atom's_sign": {"agree": 6, "disagree": 0}, "on_each_pair's_order": {"agree": 14, "disagree": 0, "too_close_to_tell": 1}, "mean_difference": -0.0167, "mean_absolute_difference_as_percent_of_the_mean_size": 6.4, "mean_absolute_difference_in_changes_between_atoms_as_percent_of_their_mean_size": 6.1}}, "median minutes for one hole on 32 CPUs, with each functional starting from the last one's orbitals": {"PBEsol": 2.8, "r²SCAN": 3.5, "HSE06": 18.2}, "run_times": ["single points of the ground state in VASP, in PBEsol, then r²SCAN, then HSE06, 3 runs (283 to 284 atoms): 2,081 to 2,586 s each on 32 vCPUs (AMD EPYC, Intel Xeon).", "single points with a core hole in VASP, in PBEsol, then r²SCAN, then HSE06, 16 runs (283 to 284 atoms): 1,049 to 1,931 s each on 32 vCPUs (AMD EPYC, Intel Xeon)."]}